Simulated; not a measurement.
{"formula": "Mn6O7F5", "space_group": "P1", "property": "relaxed structure and formation energy", "method": {"name": "r²SCAN+U (U = 1.7 eV on Mn)", "program": "dft", "known_error": "On oxides and halides with a U in our tests, it missed measured formation enthalpies by 0.03 eV per atom and volumes by 1% on average. Its competing phases and elements may have used any of our builds. Put on one zero, their energies agreed within 0.13 meV per atom in nine of ten, but about one magnetic run in fifty ended in another state."}, "notes": ["The hull is built from a list of measured and predicted phases of these elements, in the same method. Most of those were relaxed by a learned potential and then loosely by DFT, which in a few left the potential's cell as it was.", "The energies of the metals with a U, and of O₂, F₂ and Cl₂, each have a shift that is fitted to measured formation enthalpies.", "In our tests on fluorides of Cr and Co, the method favoured the metal's higher valence by about 0.2 eV per metal atom, which bears on the energy above the hull.", "A label such as Mn1 counts that element's sites, in the structure's order.", "The formation energy is relative to Mn's fitted energy, O₂'s fitted energy and F₂'s fitted energy.", "Its gap is called direct or indirect in the zone of the magnetic cell, which is twice as large as the crystal's primitive cell and folds its bands.", "In our tests on oxides, the gap in r²SCAN with a U missed measured ones by 0.5 eV on average, and was about as often too wide as too narrow.", "r²SCAN+U can choose the wrong magnetic order, or give one to a crystal that really has none."], "caution": "Some of these results are doubtful; see the notes after them.", "structure": {"cell": {"a": 4.747, "b": 5.646, "c": 7.511, "alpha": 83.87, "beta": 85.52, "gamma": 81.77}, "sites": [["Mn", "1a", 0, 0, 0], ["Mn", "1a", 0.0057, 0.3449, 0.6627], ["Mn", "1a", 0.5068, 0.1806, 0.3281], ["Mn", "1a", 0.5013, 0.8424, 0.6594], ["Mn", "1a", 0.5304, 0.5279, 0.0031], ["Mn", "1a", 0.997, 0.6782, 0.3201], ["O", "1a", 0.3055, 0.1426, 0.5616], ["O", "1a", 0.3051, 0.8079, 0.8927], ["O", "1a", 0.3196, 0.4825, 0.2274], ["O", "1a", 0.702, 0.5446, 0.7631], ["O", "1a", 0.6975, 0.8806, 0.4293], ["O", "1a", 0.7158, 0.2208, 0.0979], ["O", "1a", 0.8355, 0.7445, 0.0969], ["F", "1a", 0.1854, 0.6449, 0.5458], ["F", "1a", 0.1792, 0.283, 0.8917], ["F", "1a", 0.2015, 0.9937, 0.2024], ["F", "1a", 0.8149, 0.3722, 0.4418], ["F", "1a", 0.8176, 0.037, 0.7852]], "relaxed_in": "r²SCAN+U (U = 1.7 eV on Mn)", "before_relaxation": {"source": "a calculated one from the Materials Project", "space_group": "P1", "cell": {"a": 4.763, "b": 5.643, "c": 7.71, "alpha": 84.55, "beta": 85.3, "gamma": 83.4}, "sites": [["Mn", "1a", 0, 0, 0], ["Mn", "1a", 0.0057, 0.3422, 0.6657], ["Mn", "1a", 0.496, 0.173, 0.3286], ["Mn", "1a", 0.5024, 0.8409, 0.6629], ["Mn", "1a", 0.5381, 0.5291, 0.0082], ["Mn", "1a", 0.9874, 0.6721, 0.3194], ["O", "1a", 0.3082, 0.1415, 0.5646], ["O", "1a", 0.3102, 0.7999, 0.8971], ["O", "1a", 0.314, 0.4787, 0.2268], ["O", "1a", 0.6968, 0.5399, 0.7657], ["O", "1a", 0.697, 0.8797, 0.4311], ["O", "1a", 0.7031, 0.2154, 0.1001], ["O", "1a", 0.814, 0.72, 0.0986], ["F", "1a", 0.18, 0.6357, 0.5493], ["F", "1a", 0.189, 0.2896, 0.8996], ["F", "1a", 0.1982, 0.975, 0.2285], ["F", "1a", 0.8093, 0.3738, 0.4365], ["F", "1a", 0.8163, 0.0479, 0.7644]]}}, "values": {"formation_energy_eV_per_atom": -2.274, "energy_above_hull_meV_per_atom": 28, "band_gap_eV": 1.64, "gap_is_direct": false, "least_direct_gap_eV": 1.67, "density_g_per_cm3": 4.51, "volume_Å3_per_atom": 10.98, "magnetic_order": "antiferromagnetic", "kind_of_order_is_decided_in_this_method": true, "net_moment_μB_per_formula_unit": 0.0, "dimensions_of_bonding": 3, "is_polar": true, "nearest_neighbours_Å": {"Mn–O": 1.8, "Mn–F": 1.85}, "neighbours": {"Mn1": "3 O (1 at 1.80, 1 at 1.86 and 1 at 1.87 Å) and 3 F (1 at 1.85, 1 at 1.87 and 1 at 1.99 Å) [MnO₃F₃ octahedron, angles 84 to 96°]", "Mn2": "2 O at 1.86 Å and 4 F at 1.93 to 2.15 Å [MnO₂F₄ octahedron, uneven bonds, angles 78 to 102°]", "Mn3 and Mn4": "4 O at 1.90 to 1.94 Å and 2 F at 2.21 to 2.30 Å [MnO₄F₂ octahedron, uneven bonds, angles 78 to 102°]", "Mn5": "5 O (1 at 1.90, 3 at 1.92 and 1 at 2.22 Å) and 1 F at 2.55 Å [MnO₅F octahedron, uneven bonds, angles 79 to 101°]", "Mn6": "3 O (2 at 1.88 and 1 at 1.89 Å) and 3 F (1 at 1.96, 1 at 2.13 and 1 at 2.22 Å) [MnO₃F₃ octahedron, uneven bonds, angles 78 to 104°]", "O1, O2, O3, O4, O5 and O6": "3 Mn at 1.86 to 1.94 Å", "O7": "3 Mn (1 at 1.80, 1 at 1.88 and 1 at 2.22 Å, the nearest two 102° apart)", "F1 and F4": "3 Mn at 1.93 to 2.26 Å", "F2": "3 Mn (1 at 1.94, 1 at 1.99 and 1 at 2.55 Å, the nearest two 101° apart)", "F3 and F5": "3 Mn (1 at 1.85 to 1.87 and 2 at 2.15 to 2.30 Å)"}, "shortest_distances_of_other_pairs_Å": {"Mn–Mn": 2.85}, "lowest_mixture_of_other_formulas": [{"formula": "MnO2", "space_group": "P4_2/mnm", "share_of_atoms": 0.583, "formation_energy_eV_per_atom": -1.836, "structure_is_from": "the Materials Project"}, {"formula": "MnF2", "space_group": "P4_2/mnm", "share_of_atoms": 0.417, "formation_energy_eV_per_atom": -2.953, "structure_is_from": "the Materials Project"}], "energy_above_that_mixture_meV_per_atom": 28}, "notes_on_the_results": {"notes": ["DFT reaches this structure both by itself and after a learned potential has taken the relaxation's first steps. No distortion of lower symmetry was looked for, except any that an order of spins or orbitals brings, so the crystal may be unstable against one.", "Through its 2 to 5 O and 1 to 4 F, each Mn shares edges with 2 Mn, and corners with 8 Mn (Mn–O/F–Mn 124 to 144°).", "Another structure of this formula, one from the Materials Project in space group Cm, lies 1 meV per atom below the crystal, which counts as a tie, and has nearly the same volume.", "Occupations of the d shells' natural orbitals, out of 1 for each spin, with U = 1.7 eV on Mn: Mn1, majority 0.99 × 3, 0.53, 0.43 and minority 0.32, 0.25, 0.17, 0.13, 0.10; Mn2, majority 1.00, 0.99 × 3, 0.42 and minority 0.24, 0.11 × 2, 0.08, 0.04; Mn3, majority 1.00, 0.99 × 2, 0.96, 0.46 and minority 0.25, 0.10, 0.09, 0.07 × 2; Mn4, majority 0.99 × 3, 0.98, 0.45 and minority 0.25, 0.10 × 2, 0.08, 0.07. Other sites are left out.", "The electrons with a U may settle in several states, and this is the lowest that a search found in this cell."]}, "run_times": {"relaxation_and_ground_state": ["The learned potential PET-OMat, first guess at the structure, which DFT may not use (18 atoms): 21 s on 4 vCPUs (AMD EPYC).", "r²SCAN+U single point, 68 runs (spin-polarised): from 9 s (36 atoms, 16 k-points, light settings) to 78 s (36 atoms, 96 k-points) on 16 vCPUs (AMD EPYC), summing to 24 min.", "r²SCAN+U search for the lowest filling of the orbitals, 3 runs (spin-polarised, light settings): from 23 s (36 atoms, 6 k-points) to 51 s (18 atoms, 12 k-points) on 4 vCPUs (AMD EPYC), summing to 1.7 min.", "r²SCAN+U relaxation, 7 runs (spin-polarised): from 33 s (18 atoms, 90 k-points, 9 steps) to 44 s (36 atoms, 24 k-points, 9 steps) on 16 vCPUs (AMD EPYC), summing to 4.5 min.", "r²SCAN+U single point with band energies, 2 runs (36 atoms, 96 k-points, spin-polarised): 45 s (bands at 22 k-points) and 2.1 min (bands at 123 k-points) on 16 vCPUs (AMD EPYC).", "Together these used 8.6 vCPU-hours."]}}